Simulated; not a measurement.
{"material": "amorphous B₂₇N₂₇H₂₄Si₂₂ at 2.616 g/cm³", "nominal_atomic_percent": {"B": 27.0, "H": 24.0, "N": 27.0, "Si": 22.0}, "how_its_cells_were_made": "Learned potentials (NEPs) cooled 6 melts of about 120 atoms (starting temperature 3400 to 3700 K) at 7.5 to 32 K/ps, at the stated density. Of several coolings of each, the amorphous one of lowest energy was annealed by the learned potential PET-MAD. The amorphous ones were 4 from NEP89 and 1 from the NEP fitted to PBEsol. VASP, in r²SCAN+rVV10 without spin, then relaxed each glass's atoms at 0 K. Springs hindered gas molecules from forming while it was hot, and where there is Si they also hinder any O from bonding to C or H. The density is an input. So fast a quench leaves far more dangling bonds than a real film has, and the composition may really crystallise or unmix.", "remarks": ["Some of these results are doubtful; see the notes after them."], "cell": "Number 4 of 5. One cell's values scatter about the glass's.", "atoms_in_the_cell": {"B": 33, "H": 30, "N": 33, "Si": 27}, "structure": {"method": "A learned potential's quench, last relaxed in r²SCAN+rVV10 by our DFT code.", "cubic_cell_side_angstrom": 10.067, "positions_angstrom": {"B": [[5.86, 2.6, 1.96], [2.73, 1.76, 1.03], [5.87, 2.85, 9.57], [8.04, 6.23, 0.2], [5.43, 6.02, 3.09], [6.96, 4.36, 5.45], [0.58, 4.73, 5.61], [1.71, 1.45, 5.25], [2.55, 8.71, 4.82], [9.6, 5.73, 2.0], [2.36, 7.13, 5.57], [1.02, 10.03, 4.79], [9.87, 9.3, 3.98], [9.74, 9.35, 5.66], [5.97, 0.4, 6.54], [0.82, 6.56, 5.07], [4.96, 5.36, 6.6], [0.15, 2.03, 4.79], [4.95, 0.7, 0.44], [3.42, 3.11, 8.35], [3.65, 6.07, 5.93], [2.81, 4.05, 9.7], [2.36, 2.28, 9.57], [3.43, 2.83, 3.12], [2.78, 8.59, 6.65], [8.22, 7.76, 2.01], [0.19, 7.65, 3.51], [1.9, 7.33, 3.85], [1.37, 4.96, 9.47], [1.39, 8.97, 3.48], [7.44, 7.2, 5.58], [9.56, 1.17, 1.33], [7.98, 2.59, 3.51]], "H": [[0.59, 5.43, 4.52], [3.66, 0.26, 2.18], [1.81, 9.43, 2.47], [4.77, 5.93, 0.28], [1.39, 5.28, 2.89], [5.05, 0.03, 7.45], [2.77, 1.37, 4.73], [8.37, 1.96, 5.6], [8.52, 1.08, 2.06], [7.23, 6.82, 6.71], [0.49, 0.86, 1.91], [6.89, 1.07, 9.14], [1.91, 1.35, 6.47], [9.93, 4.16, 4.81], [4.67, 0.54, 9.35], [8.41, 5.41, 3.49], [0.33, 4.71, 0.0], [1.06, 4.91, 8.3], [6.31, 9.58, 5.83], [3.48, 4.45, 8.72], [8.25, 0.27, 0.01], [5.53, 5.35, 2.09], [3.21, 5.49, 1.84], [7.37, 8.4, 5.52], [8.86, 10.02, 6.11], [4.82, 1.61, 8.49], [7.54, 3.43, 4.52], [2.59, 1.52, 8.66], [3.54, 4.18, 0.56], [3.12, 9.43, 9.01]], "N": [[8.64, 5.24, 1.04], [3.17, 3.2, 6.9], [5.97, 9.7, 0.84], [0.61, 4.85, 2.41], [9.21, 0.25, 0.29], [7.48, 8.71, 2.81], [9.6, 2.51, 3.58], [3.12, 3.75, 4.18], [2.53, 7.66, 0.73], [0.12, 7.86, 9.31], [4.96, 2.64, 8.34], [3.51, 0.48, 1.19], [5.11, 9.88, 3.5], [7.25, 3.03, 2.23], [7.03, 3.69, 9.57], [5.47, 4.2, 5.69], [7.52, 7.42, 0.77], [7.37, 1.27, 3.97], [4.75, 7.5, 2.71], [5.43, 2.16, 0.65], [5.52, 5.36, 7.94], [9.31, 2.15, 5.97], [4.9, 2.47, 3.07], [9.49, 7.13, 2.38], [0.51, 0.36, 8.07], [7.75, 8.87, 8.49], [7.69, 4.19, 6.75], [8.08, 6.09, 8.83], [5.24, 8.07, 8.99], [5.28, 1.47, 5.77], [9.68, 2.73, 0.94], [9.65, 3.02, 8.23], [2.31, 2.46, 2.25]], "Si": [[4.3, 4.98, 4.45], [7.17, 5.85, 4.16], [8.09, 3.65, 0.89], [9.41, 7.48, 6.0], [1.5, 6.86, 9.58], [5.51, 7.38, 5.78], [7.39, 0.41, 7.9], [4.63, 8.57, 7.44], [9.36, 3.87, 6.75], [9.35, 1.44, 7.61], [4.8, 2.85, 6.55], [7.12, 4.82, 8.23], [2.51, 9.34, 0.29], [4.36, 8.54, 4.25], [4.67, 6.46, 8.98], [1.31, 9.72, 6.76], [8.87, 7.52, 8.22], [3.09, 6.91, 2.2], [0.62, 3.11, 9.54], [0.62, 3.14, 2.38], [5.64, 1.29, 4.12], [2.77, 6.81, 7.63], [5.86, 8.91, 2.32], [8.33, 0.03, 3.29], [6.65, 8.55, 9.8], [2.11, 3.48, 5.56], [0.37, 9.54, 9.56]]}}, "density": {"method": "It's an input.", "g_per_cm3": 2.62}, "pressure": {"method": "The static pressure at that density, in r²SCAN+rVV10 by our DFT code.", "known_error": "It was within 1.5 GPa of VASP's in 19 films. It depends on the quench, and isn't a prediction of a deposited film's stress.", "gpa": 9.4}, "thermal_conductivity": {"method": "Calculated by the harmonic theory of Allen and Feldman, in r²SCAN+rVV10 without spin, by our plane-wave PAW DFT code. That relaxed the cell's atoms again at its volume, to 0.003 eV/Å, and found its force constants by perturbation theory, at 500 eV and the k-point (¼, ¼, ¼). They were interpolated to 4×4×4 wavevectors, with the long-ranged forces of the Born charges. A mode's diffusivity sums its couplings to the others by the heat flux, and we gave that sum's delta function a Gaussian's standard deviation of 1.9 meV, which is four spacings of the lower half of the modes. The modes have Bose–Einstein statistics, and the structure is frozen at every temperature. Anharmonicity, the long free paths of sound waves, any electrons' heat and a film's interfaces are left out.", "known_error": "It failed its check, and can read far too low. For 17 films of silicon nitride, silicon and carbon at room temperature, it gave a median 0.7 of the measured value, and 0.4 to 1.0 for eight in ten. It told them apart no better than one constant does. Hydrogenated silicon came out at a third of the measured value, and a bulk diamond-like carbon at under a tenth. Three carbon films read 0.8 to 1.5 at room temperature, and 0.4 to 0.9 at 100 K.", "cautions": ["Some of these results are doubtful; see the notes after them."], "at_300_k_w_per_m_k": 1.16, "along_x_y_and_z_at_300_k_w_per_m_k": [1.2, 1.14, 1.14], "by_temperature_w_per_m_k": {"100 K": 0.451, "150 K": 0.711, "200 K": 0.907, "250 K": 1.05, "300 K": 1.16, "400 K": 1.31, "500 K": 1.39, "600 K": 1.45}, "notes_on_the_results": {"cautions": ["In this cell, halving or doubling the Gaussian changes the value at 100 K by 18%."]}}, "dielectric_response": {"method": "Perturbation theory in r²SCAN+rVV10 by our DFT code, on a shifted 2×2×2 mesh, with the ions' part from the harmonic modes at Γ. One soft mode can dominate that part in a cell.", "known_error": "These weren't checked against measurements, and defect levels in a quenched cell's gap can inflate them. In 16 cells the electronic constant was a median 7% above that of a method in VASP, and the static one 11%.", "electronic_dielectric_constant": 6.19, "static_dielectric_constant": 10.5, "mean_born_charges_e": {"B": 0.61, "H": -0.22, "N": -2.59, "Si": 2.67}}, "notes_on_the_results": {"remarks": ["1 of the 6 melts ended with crystallites or stacked layers, and is left out."]}, "run_times": ["r²SCAN+rVV10 relaxation, perturbation theory with a field and Allen–Feldman sums in our DFT code (123 atoms): 710 s on 16 vCPUs (AMD EPYC)."]}